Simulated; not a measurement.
{"molecule": "RhF3", "what": "The cross section and rate for the ionisation of rhodium trifluoride by electrons, with its polarisability, in the gas", "formula": "F3Rh", "about": "Each species is calculated as one molecule in vacuum, in its lowest form found. Molecules are chosen to fill series, and some have never been made.", "series": ["The ions of MF3, in the gas", "The ions of RhF2X, in the gas", "The ions of RhX3, in the gas", "The ions of RhH₃₋ₙFₙ, in the gas", "The ions of RhMe₃₋ₙFₙ, in the gas", "The ions of RhFₙ, in the gas", "The ions of RhF₃₋ₙClₙ, in the gas", "The ions of RhF₃₋ₙ(NH2)ₙ, in the gas", "The ions of RhF₃₋ₙ(OH)ₙ, in the gas"], "method": {"structure": "The lowest form found of the neutral, a triplet, from starts that the learned potential OrbMol-v2 proposed. It was relaxed in ωB97X-D3(BJ), in PySCF.", "cross_section": "The binary-encounter-Bethe (BEB) model of Kim and Rudd (Phys. Rev. A 50, 3954), a formula with no fitted constant, on the binding and kinetic energies of Hartree–Fock orbitals from PySCF 2.15.1. Those are in def2-TZVP. The level with the largest share (93%) of the orbital that ωB97X-D3(BJ)'s ion lacks is moved to ωB97M-V's vertical ionisation energy, as is any that lies above that, and the others keep Hartree–Fock's energies, which are often too deep. The rates depend strongly on those levels, so they're rougher than the peak. It's the total over all the ions that a collision gives, but leaves out excitation followed by autoionisation. Orbitals of like energies are listed together. Atoms beyond Ne have that basis uncontracted, and SBKJC core potentials, after Huo and Kim (Chem. Phys. Lett. 319, 576). Ionisation from those cores is left out.", "on_G₀W₀'s_levels": "The same sum, on ωB97X-D3(BJ)'s orbitals in that basis, with their binding energies from PySCF's G₀W₀ (density-fitted, by analytic continuation), and with no level moved. Each estimates a band of the photoelectron spectrum, without spin–orbit coupling, though beyond about 20 eV a real band often breaks up into satellites. Levels that DFT puts deeper than 40 eV only keep DFT's energies, and are marked so. A level's make-up is Löwdin's, in the free atoms' orbitals. Each spin has levels of its own, which only roughly stand for the ion's multiplets.", "dipole_and_polarisability": "ωB97M-V without its VV10 term, in PySCF, with all electrons in x2c-TZVPPall and diffuse functions. The polarisability is the electronic part alone, from the dipole in small static fields."}, "checks_against_measurements": ["On 1 measured peak cross section of a transition metal's compound, BEB on Hartree–Fock's levels is off by 0.30 Å² (2.0%), but that is too few to judge. BEB on G₀W₀'s levels is off by 9.7%.", "The rates, and the cross sections away from the peak, aren't checked.", "On 23 measured first photoelectron bands of transition metals' compounds (mostly closed shells), G₀W₀ is off by a mean of 0.25 eV (2.6%) and at most 0.7 eV, which passes the limit of 5% that was set beforehand. Their deeper levels aren't checked.", "On 16 measured polarisabilities (of hydrides, halides, three metallocenes and OsO4), ωB97M-V is off by a mean of 0.31 Å³ (3.6%), which passes the limit of 6% that was set beforehand, as do its trends. It had no case like this one, so this counts as unchecked."], "vertical_ionisation_energy_eV": {"ωB97M-V": 11.79, "PBE0-D3(BJ)": 11.54, "r²SCAN-D4": 11.15, "B2GP-PLYP-D3(BJ)": 11.57, "CCSD(T)": 11.64}, "Hartree–Fock_orbitals_[binding_eV,kinetic_eV,electrons]": [[14.3, 75.5, 1, "moved to the ionisation energy"], [15.0, 85.6, 2], [15.8, 94.5, 2], [16.2, 84.5, 1], [16.3, 96.5, 1], [17.2, 82.7, 3], [17.8, 81.7, 4], [18.4, 74.1, 1], [18.4, 81.1, 3], [19.2, 77.8, 1], [19.7, 80.4, 1], [20.9, 79.9, 2], [21.3, 77.0, 1], [22.4, 77.2, 1], [41.8, 106.8, 3], [42.9, 105.6, 3], [68.0, 65.8, 3], [72.8, 65.9, 3], [106.2, 43.8, 1], [110.1, 43.6, 1], [715.4, 1013.4, 6]], "BEB_cross_section_Å²": {"12 eV": 0.00511, "15 eV": 0.0846, "20 eV": 0.746, "30 eV": 2.82, "50 eV": 5.11, "70 eV": 6.12, "100 eV": 6.66, "200 eV": 6.25, "500 eV": 4.22, "1000 eV": 2.71}, "its_peak": {"eV": 119, "Å²": 6.72}, "BEB_rate_coefficient_for_Maxwellian_electrons_m³_per_s": {"kT = 2 eV": {"value": 1.9e-17, "with_the_methods'_highest_and_lowest_ionisation_energies": [1.9e-17, 2.4e-17]}, "kT = 3 eV": {"value": 2.8e-16, "with_the_methods'_highest_and_lowest_ionisation_energies": [2.8e-16, 3.2e-16]}, "kT = 5 eV": {"value": 3.2e-15, "with_the_methods'_highest_and_lowest_ionisation_energies": [3.2e-15, 3.4e-15]}, "kT = 10 eV": {"value": 2.6e-14, "with_the_methods'_highest_and_lowest_ionisation_energies": [2.6e-14, 2.7e-14]}}, "on_G₀W₀'s_levels": {"G₀W₀_levels_[binding_eV,kinetic_eV,electrons,make-up]": [[11.6, 72.6, 1, "73% Rh 4d"], [11.8, 88.9, 1, "66% Rh 4d, 33% F 2p"], [12.3, 75.6, 1, "70% Rh 4d, 21% F 2p"], [12.6, 90.6, 1, "57% Rh 4d, 42% F 2p"], [12.6, 99.9, 1, "55% F 2p, 44% Rh 4d"], [12.9, 97.2, 1, "52% Rh 4d, 47% F 2p"], [14.1, 87.4, 1, "99% F 2p"], [15.0, 84.6, 3, "98% F 2p"], [15.5, 78.3, 2, "72% F 2p, 28% Rh 4d"], [15.7, 86.7, 3, "98% F 2p"], [16.0, 80.1, 3, "78% F 2p, 20% Rh 4d"], [16.5, 77.5, 2, "69% F 2p, 29% Rh 4d"], [17.3, 75.4, 1, "53% F 2p, 47% Rh 4d"], [18.0, 74.1, 1, "53% Rh 4d, 46% F 2p"], [18.0, 81.9, 1, "69% F 2p, 26% Rh 4d"], [18.4, 82.2, 1, "67% F 2p, 27% Rh 4d"], [35.8, 108.5, 3, "95% F 2s"], [36.8, 107.2, 3, "92% F 2s"], [59.7, 65.8, 2, "100% Rh 4p", "DFT's"], [61.1, 65.7, 3, "99% Rh 4p", "DFT's"], [63.0, 65.6, 1, "98% Rh 4p", "DFT's"], [94.4, 44.1, 2, "99% Rh 4s", "DFT's"], [674.2, 1012.9, 6, "100% F 1s", "DFT's"]], "BEB_cross_section_Å²": {"12 eV": 0.0161, "15 eV": 0.373, "20 eV": 1.84, "30 eV": 4.46, "50 eV": 7.1, "70 eV": 8.16, "100 eV": 8.63, "200 eV": 7.84, "500 eV": 5.16, "1000 eV": 3.28}, "its_peak": {"eV": 108, "Å²": 8.65}, "BEB_rate_coefficient_for_Maxwellian_electrons_m³_per_s": {"kT = 2 eV": 5.9e-17, "kT = 3 eV": 7.2e-16, "kT = 5 eV": 6.4e-15, "kT = 10 eV": 4.3e-14}, "agreement": "Its first level, at 11.56 eV, is 2% below ωB97M-V's vertical ionisation energy without its spin–orbit shift. Its peak is 29% above that on Hartree–Fock's levels, and its rate at kT = 3 eV is 155% above theirs."}, "in_ωB97M-V": {"dipole_moment_D": 2.44, "mean_polarisability_Å³": 5.33}, "atoms_in_ωB97X-D3(BJ)_Å": "Rh 0.000 0.000 0.000; F -0.444 0.999 -1.485; F -1.558 0.148 0.917; F 1.694 -0.455 -0.463", "run_times": ["ωB97X-D3(BJ) relaxations of a neutral species, with its vibrations, and its single points in four functionals and with spin–orbit coupling, and its ions at that structure, its Hartree–Fock orbitals and its dipole in small fields, in PySCF (4 atoms): 774 s on 4 vCPUs (AMD EPYC).", "ωB97X-D3(BJ) single points of a neutral and its cation, with the neutral's Hartree–Fock orbitals and G0W0 levels, in PySCF (4 atoms): 28 s on 4 vCPUs (AMD EPYC)."]}